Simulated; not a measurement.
{"formula": "TlBr5", "space_group": "Cm", "property": "effective masses", "method": {"name": "r²SCAN+rVV10 without spin–orbit coupling or phonons, as the bare bands' conductivity masses, averaged over each edge's carriers at 300 K", "program": "The DFT code and BoltzTraP2 26.3.1", "known_error": "In our tests against HSE06 with spin–orbit coupling, r²SCAN's mean masses were 8% off for the electrons of 12 semiconductors and 13% off for the holes of nine, which were mostly too light."}, "notes": ["The layers lie in the ab plane.", "A carrier's mass is the harmonic mean over directions.", "The distance to the next band is the least at one k-point, among the states within 0.1 eV of the edge.", "Spin–orbit coupling on its heavy atoms can change the masses markedly.", "Coordinates of k are in the reciprocal axes of the conventional cell.", "The remaining notes are on the crystal's structure and ground state.", "The gap of a halide in r²SCAN+rVV10 is typically 25 to 35% too narrow, by our tests."], "caution": "The crystal's structure or ground state is in some doubt; see the notes after the results.", "values": {"electron_mass_mₑ": 1.4, "electron_masses_by_direction_mₑ": {"at 5° from c": 0.53, "along b": 4.6, "at 5° from the normal to the bc plane": 8.8}, "electron_mass_within_layers_mₑ": 2.5, "electron_density_of_states_mass_mₑ": 3.7, "effective_density_of_conduction_states_at_300_K_per_cm3": 1.8e+20, "conduction_bottom_at": "near k = (0.31, 0, −0.54)", "distance_to_the_next_conduction_band_eV": 0.26, "hole_mass_mₑ": 1.5, "hole_masses_by_direction_mₑ": {"at 2° from a": 0.92, "along b": 1.3, "at 2° from the normal to the ab plane": 11}, "hole_mass_within_layers_mₑ": 1.1, "hole_density_of_states_mass_mₑ": 2.0, "effective_density_of_valence_states_at_300_K_per_cm3": 6.9e+19, "valence_top_at": "zone-boundary point k = (1, 0, −0.5)", "distance_to_the_next_valence_band_eV": 0.37}, "structure": {"cell": {"a": 8.118, "b": 6.378, "c": 8.971, "beta": 116.19}, "sites": [["Tl", "2a", 0, 0, 0], ["Br", "2a", -0.1457, 0, 0.3012], ["Br", "2a", 0.1779, 0, 0.4099], ["Br", "2a", 0.6111, 0, 0.6097], ["Br", "2a", 0.4422, 0, 0.1001], ["Br", "2a", 0.5248, 0, 0.8398]], "relaxed_in": "r²SCAN+rVV10", "starting_structure": "a calculated one from the Alexandria database"}, "ground_state": {"method": "r²SCAN+rVV10", "program": "dft", "energy_above_hull_meV_per_atom": 84, "magnetic_order": "none"}, "notes_on_the_results": {"notes": ["The remaining notes are on the crystal's structure and ground state.", "The crystal's relaxation moved far from the starting structure."]}, "run_times": {"this_property": ["r²SCAN+rVV10 single point with band energies, 2 runs (6 atoms, 48 k-points): 5 s (bands at 1 k-point) and 7 s (bands at 86 k-points) on 4 vCPUs (AMD EPYC).", "r²SCAN+rVV10 single point with band energies, 4 runs (6 atoms, 48 k-points): from 5 s (bands at 262 k-points) to 31 s (bands at 320 k-points) on 16 vCPUs, summing to 59 s.", "BoltzTraP2, band interpolation and Boltzmann transport (6 atoms, 4 bands, 595 irreducible k-points): 8 s on 4 vCPUs (Intel Xeon).", "Together these used 17 vCPU-minutes."]}}